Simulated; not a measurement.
{"formula": "Ca8Mn5Ti3O24", "space_group": "P4/mmm", "property": "magnetic ground state among collinear orders", "method": {"name": "r²SCAN+U (U = 1.7 eV on Mn and 1.4 eV on Ti)", "program": "dft", "known_error": "On oxides and halides with a U in our tests, it told rightly whether a magnet has a net moment or is an antiferromagnet in 158 of 184, missed measured ordered moments by 0.3 μB on average, and gave an order to 10 of 11 that really have none. Its competing phases and elements may have used any of our builds. Put on one zero, their energies agreed within 0.13 meV per atom in nine of ten, but about one magnetic run in fifty ended in another state."}, "notes": ["The moments are spins alone, and a site's is that within a sphere whose radius is about 0.4 of its atom's shortest bond.", "A label such as Mn1 counts that element's sites, in the structure's order.", "In our tests on oxides, the gap in r²SCAN with a U missed measured ones by 0.5 eV on average, and was about as often too wide as too narrow."], "caution": "Some of these results are doubtful; see the notes after them.", "values": {"magnetic_order": "ferrimagnetic", "kind_of_order_is_decided_in_this_method": true, "net_moment_μB_per_formula_unit": 3.0, "magnetisation_T": 0.081, "site_moments_μB": {"Mn1": -2.49, "Mn2": 2.48, "Mn3": -2.47, "Mn4": 2.46}, "list_of_orders": [{"order": "the ground state's order (spins opposed in all of the Mn1–Mn2 pairs at 3.77 Å, all of the Mn1–Mn4 pairs at 3.78 Å, all of the Mn3–Mn4 pairs at 3.78 Å and none of the Mn1–Mn3 pairs at 5.35 Å)", "energy_meV_per_magnetic_atom": -55}, {"order": "spins opposed in half of the Mn1–Mn2 pairs at 3.77 Å, all of the Mn1–Mn4 pairs at 3.78 Å, all of the Mn3–Mn4 pairs at 3.78 Å and none of the Mn1–Mn3 pairs at 5.35 Å", "energy_meV_per_magnetic_atom": -53}, {"order": "spins opposed in none of the Mn1–Mn2 pairs at 3.77 Å, all of the Mn1–Mn4 pairs at 3.78 Å, all of the Mn3–Mn4 pairs at 3.78 Å and none of the Mn1–Mn3 pairs at 5.35 Å", "energy_meV_per_magnetic_atom": -49}, {"order": "parallel spins", "energy_meV_per_magnetic_atom": 0}]}, "structure": {"cell": {"a": 7.557, "c": 7.55}, "sites": [["Ca", "8r", 0.2481, 0.2481, 0.2442], ["Mn", "1a", 0, 0, 0], ["Mn", "1b", 0, 0, 0.5], ["Mn", "1c", 0.5, 0.5, 0], ["Mn", "2f", 0, 0.5, 0], ["Ti", "1d", 0.5, 0.5, 0.5], ["Ti", "2e", 0, 0.5, 0.5], ["O", "2g", 0, 0, 0.2486], ["O", "2h", 0.5, 0.5, 0.2446], ["O", "4i", 0, 0.5, 0.2446], ["O", "4l", 0.2495, 0, 0], ["O", "4m", 0.2456, 0, 0.5], ["O", "4n", 0.2496, 0.5, 0], ["O", "4o", 0.2494, 0.5, 0.5]], "relaxed_in": "r²SCAN+U (U = 1.7 eV on Mn and 1.4 eV on Ti)", "starting_structure": "a calculated one from the Materials Project"}, "ground_state": {"method": "r²SCAN+U", "program": "dft", "energy_above_hull_meV_per_atom": 61}, "notes_on_the_results": {"notes": ["By their coarse meshes of k-points, the list's energies can be several meV off.", "Spins are opposed in all of the Mn1–Mn2 pairs at 3.77 Å and in all of the Mn1–Mn4 pairs at 3.78 Å. The pairs that O bridges at over 140° are Mn–O–Mn at 3.78 Å (180°), all opposed.", "This is the lowest state found from 27 collinear starts. The list's distances and energies, per Mn, are from rougher runs with fewer k-points, on the structure relaxed from parallel spins. With the two compared states relaxed and with the full k-points, this state lies 57 meV per Mn below parallel spins. The list leaves out further states, from −43 up. In the list, the state at 0 is a metal."]}}